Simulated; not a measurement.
{"material": "amorphous Sr₀.₉Al₀.₁O₁.₀₅ on GaN", "family": "amorphous insulators on GaN and silicon carbide", "design": {"channel": "GaN", "host": "Sr", "guest": "Al", "share": 0.1, "nitrogen": 0}, "what": "one periodic stack of amorphous Sr₀.₉Al₀.₁O₁.₀₅ and GaN(0001), with two interfaces", "formula": "Al6Ga120Sr49H18N120O67", "method": "Quenched from the melt with the learned potential PET-MAD, and partly relaxed in r²SCAN with the channel's inner planes held. The barriers use this stack's line-up, HSE06 edges for the channel, and dielectric-dependent PBE0 edges for the vibrating glass. The channel is two mirrored halves, whose backs are capped with hydrogen and face each other across a gap.", "check_against_measurements": {"summary": "Barriers for holes were compared with 18 photoemission values from three groups, mostly of simple oxides on GaN. A change of insulator within one group's values was 0.63 eV off, against 1.03 eV for predicting no change, but among the metal oxides alone it was hardly better than predicting no change. Barriers for electrons failed the same check (1.6 eV off, no better than no change), and oxynitrides, the interface's own dipole and the other properties are unchecked.", "properties": {"barrier for holes": {"bar": "missed, with an error in a change of 0.63 eV, where 0.5 was allowed and predicting no change gives 1.03", "least_change_taken_as_resolved": "0.65 eV"}}, "failed": {"barrier for electrons": "an error in a change of 1.63 eV, against a bar of 0.50 and 1.60 for predicting no change"}}, "known_limit": "Against 12 measured cases on GaN and SiC, ten of this method's conduction edges were within about 0.8 eV, as often high as low. MgO's was about 3 eV too low, and that of an oxide of Al and Ti 1.5 eV too high. So a change in the barrier for electrons between insulators was no better than predicting none.", "caveats": ["By our own rule, a cell is partly crystallised if its cations' strongest Bragg peak is over half a perfect crystal's. Glassy ones have 0.15 to 0.4 of it, and some lie between.", "The hybrid's gaps of these glasses can miss those of real films by about 2 eV either way. Silica's is 9.9 eV against a measured 8.9 (Afanas'ev and Stesmans, 2000), and MgO's barriers on GaN are 2.3 eV for holes and 0.1 for electrons, against a measured 1.2 and 2.8 (Supardan and colleagues, 2019)."], "quench_ps": 13.8, "partly_crystallised": false, "strongest_bragg_peak_of_the_cations": 0.233, "barriers_ev": {"electrons": 0.614, "holes": 0.745}, "r2scan_gap_at_one_k_point_ev": 2.225, "largest_force_left_ev_angstrom": 0.242, "structure_from_learned_potential": {"lattice_angstrom": [[9.567, 5.524, 0.0], [-9.567, 5.524, 0.0], [0.0, 0.0, 52.57]], "sites_fractional": [["Ga", 0.9995, 0.5034, 0.5344], ["Ga", 0.1639, 0.8326, 0.535], ["Ga", 0.9821, 0.9898, 0.5343], ["Ga", 0.1445, 0.3107, 0.5328], ["Ga", 0.3283, 0.6599, 0.5362], ["Ga", 0.3305, 0.1633, 0.5358], ["Ga", 0.4989, 0.4968, 0.5373], ["Ga", 0.6635, 0.833, 0.5228], ["Ga", 0.5134, 0.0021, 0.5361], ["Ga", 0.6715, 0.3411, 0.5357], ["Ga", 0.8364, 0.695, 0.5314], ["Ga", 0.8525, 0.1729, 0.5322], ["N", 0.1681, 0.6681, 0.5223], ["N", 0.3408, 0.9994, 0.5239], ["N", 0.1608, 0.1547, 0.5216], ["N", 0.3248, 0.4874, 0.5244], ["N", 0.4932, 0.8281, 0.5209], ["N", 0.4992, 0.3316, 0.523], ["N", 0.6581, 0.6624, 0.5198], ["N", 0.8292, 0.9999, 0.5189], ["N", 0.6785, 0.1735, 0.5232], ["N", 0.8342, 0.5157, 0.5232], ["N", 0.0091, 0.8419, 0.5192], ["N", 0.0016, 0.3434, 0.5191], ["Ga", 0.1666, 0.6668, 0.4852], ["Ga", 0.3339, 1.0, 0.4858], ["Ga", 0.1668, 0.1649, 0.4846], ["Ga", 0.3324, 0.4983, 0.4859], ["Ga", 0.4949, 0.8327, 0.4835], ["Ga", 0.4996, 0.3328, 0.4856], ["Ga", 0.6652, 0.6622, 0.4828], ["Ga", 0.8363, 0.0029, 0.4822], ["Ga", 0.668, 0.1679, 0.4853], ["Ga", 0.8337, 0.5015, 0.4853], ["Ga", 0.0023, 0.8348, 0.4833], ["Ga", 0.0009, 0.3356, 0.4831], ["N", 0.0, 0.5, 0.4721], ["N", 0.1667, 0.8333, 0.4721], ["N", 0.0, 0.0, 0.4721], ["N", 0.1667, 0.3333, 0.4721], ["N", 0.3333, 0.6667, 0.4721], ["N", 0.3333, 0.1667, 0.4721], ["N", 0.5, 0.5, 0.4721], ["N", 0.6667, 0.8333, 0.4721], ["N", 0.5, 0.0, 0.4721], ["N", 0.6667, 0.3333, 0.4721], ["N", 0.8333, 0.6667, 0.4721], ["N", 0.8333, 0.1667, 0.4721], ["Ga", 0.0, 0.5, 0.4349], ["Ga", 0.1667, 0.8333, 0.4349], ["Ga", 0.0, 0.0, 0.4349], ["Ga", 0.1667, 0.3333, 0.4349], ["Ga", 0.3333, 0.6667, 0.4349], ["Ga", 0.3333, 0.1667, 0.4349], ["Ga", 0.5, 0.5, 0.4349], ["Ga", 0.6667, 0.8333, 0.4349], ["Ga", 0.5, 0.0, 0.4349], ["Ga", 0.6667, 0.3333, 0.4349], ["Ga", 0.8333, 0.6667, 0.4349], ["Ga", 0.8333, 0.1667, 0.4349], ["N", 0.1667, 0.6667, 0.4227], ["N", 0.3333, 1.0, 0.4227], ["N", 0.1667, 0.1667, 0.4227], ["N", 0.3333, 0.5, 0.4227], ["N", 0.5, 0.8333, 0.4227], ["N", 0.5, 0.3333, 0.4227], ["N", 0.6667, 0.6667, 0.4227], ["N", 0.8333, 1.0, 0.4227], ["N", 0.6667, 0.1667, 0.4227], ["N", 0.8333, 0.5, 0.4227], ["N", 0.0, 0.8333, 0.4227], ["N", 1.0, 0.3333, 0.4227], ["Ga", 0.1667, 0.6667, 0.3855], ["Ga", 0.3333, 1.0, 0.3855], ["Ga", 0.1667, 0.1667, 0.3855], ["Ga", 0.3333, 0.5, 0.3855], ["Ga", 0.5, 0.8333, 0.3855], ["Ga", 0.5, 0.3333, 0.3855], ["Ga", 0.6667, 0.6667, 0.3855], ["Ga", 0.8333, 1.0, 0.3855], ["Ga", 0.6667, 0.1667, 0.3855], ["Ga", 0.8333, 0.5, 0.3855], ["Ga", 0.0, 0.8333, 0.3855], ["Ga", 1.0, 0.3333, 0.3855], ["N", 0.0, 0.5, 0.3733], ["N", 0.1667, 0.8333, 0.3733], ["N", 0.0, 0.0, 0.3733], ["N", 0.1667, 0.3333, 0.3733], ["N", 0.3333, 0.6667, 0.3733], ["N", 0.3333, 0.1667, 0.3733], ["N", 0.5, 0.5, 0.3733], ["N", 0.6667, 0.8333, 0.3733], ["N", 0.5, 0.0, 0.3733], ["N", 0.6667, 0.3333, 0.3733], ["N", 0.8333, 0.6667, 0.3733], ["N", 0.8333, 0.1667, 0.3733], ["Ga", 0.0, 0.5, 0.3361], ["Ga", 0.1667, 0.8333, 0.3361], ["Ga", 0.0, 0.0, 0.3361], ["Ga", 0.1667, 0.3333, 0.3361], ["Ga", 0.3333, 0.6667, 0.3361], ["Ga", 0.3333, 0.1667, 0.3361], ["Ga", 0.5, 0.5, 0.3361], ["Ga", 0.6667, 0.8333, 0.3361], ["Ga", 0.5, 0.0, 0.3361], ["Ga", 0.6667, 0.3333, 0.3361], ["Ga", 0.8333, 0.6667, 0.3361], ["Ga", 0.8333, 0.1667, 0.3361], ["N", 0.1667, 0.6667, 0.3239], ["N", 0.3333, 1.0, 0.3239], ["N", 0.1667, 0.1667, 0.3239], ["N", 0.3333, 0.5, 0.3239], ["N", 0.5, 0.8333, 0.3239], ["N", 0.5, 0.3333, 0.3239], ["N", 0.6667, 0.6667, 0.3239], ["N", 0.8333, 1.0, 0.3239], ["N", 0.6667, 0.1667, 0.3239], ["N", 0.8333, 0.5, 0.3239], ["N", 0.0, 0.8333, 0.3239], ["N", 1.0, 0.3333, 0.3239], ["H", 0.3333, 1.0, 0.3045], ["H", 0.1667, 0.1667, 0.3045], ["H", 0.3333, 0.5, 0.3045], ["H", 0.5, 0.8333, 0.3045], ["H", 0.6667, 0.6667, 0.3045], ["H", 0.6667, 0.1667, 0.3045], ["H", 0.8333, 0.5, 0.3045], ["H", 0.0, 0.8333, 0.3045], ["H", 1.0, 0.3333, 0.3045], ["Ga", 0.0038, 0.4958, 0.997], ["Ga", 0.1695, 0.8346, 0.0077], ["Ga", 0.0054, 0.0054, 0.9976], ["Ga", 0.1742, 0.337, 0.9982], ["Ga", 0.3453, 0.6923, 0.0025], ["Ga", 0.3347, 0.1657, 0.9984], ["Ga", 0.5029, 0.5188, 0.9965], ["Ga", 0.6757, 0.8342, 0.0087], ["Ga", 0.4875, 0.9805, 0.003], ["Ga", 0.6606, 0.332, 0.9969], ["Ga", 0.843, 0.6664, 0.998], ["Ga", 0.8241, 0.1605, 0.9963], ["N", 0.1657, 0.6653, 0.0131], ["N", 0.3344, 0.0014, 0.0146], ["N", 0.1698, 0.1678, 0.0117], ["N", 0.3357, 0.5143, 0.0112], ["N", 0.5138, 0.8356, 0.017], ["N", 0.4981, 0.3429, 0.0099], ["N", 0.6769, 0.6671, 0.0125], ["N", 0.8402, 0.0046, 0.0121], ["N", 0.6566, 0.16, 0.0105], ["N", 0.835, 0.4956, 0.0105], ["N", 0.0027, 0.8376, 0.0121], ["N", 0.9972, 0.3264, 0.0102], ["Ga", 0.1653, 0.6636, 0.0504], ["Ga", 0.3347, 0.0026, 0.0511], ["Ga", 0.1675, 0.1671, 0.0485], ["Ga", 0.3338, 0.5007, 0.0485], ["Ga", 0.5003, 0.8334, 0.0527], ["Ga", 0.5, 0.3349, 0.0477], ["Ga", 0.6671, 0.663, 0.0499], ["Ga", 0.8373, 0.0043, 0.0498], ["Ga", 0.6667, 0.1672, 0.0482], ["Ga", 0.8336, 0.4986, 0.048], ["Ga", 0.9978, 0.834, 0.0497], ["Ga", 0.9999, 0.3322, 0.0478], ["N", 0.0, 0.5, 0.0616], ["N", 0.1667, 0.8333, 0.0616], ["N", 0.0, 0.0, 0.0616], ["N", 0.1667, 0.3333, 0.0616], ["N", 0.3333, 0.6667, 0.0616], ["N", 0.3333, 0.1667, 0.0616], ["N", 0.5, 0.5, 0.0616], ["N", 0.6667, 0.8333, 0.0616], ["N", 0.5, 0.0, 0.0616], ["N", 0.6667, 0.3333, 0.0616], ["N", 0.8333, 0.6667, 0.0616], ["N", 0.8333, 0.1667, 0.0616], ["Ga", 0.0, 0.5, 0.0988], ["Ga", 0.1667, 0.8333, 0.0988], ["Ga", 0.0, 0.0, 0.0988], ["Ga", 0.1667, 0.3333, 0.0988], ["Ga", 0.3333, 0.6667, 0.0988], ["Ga", 0.3333, 0.1667, 0.0988], ["Ga", 0.5, 0.5, 0.0988], ["Ga", 0.6667, 0.8333, 0.0988], ["Ga", 0.5, 0.0, 0.0988], ["Ga", 0.6667, 0.3333, 0.0988], ["Ga", 0.8333, 0.6667, 0.0988], ["Ga", 0.8333, 0.1667, 0.0988], ["N", 0.1667, 0.6667, 0.111], ["N", 0.3333, 1.0, 0.111], ["N", 0.1667, 0.1667, 0.111], ["N", 0.3333, 0.5, 0.111], ["N", 0.5, 0.8333, 0.111], ["N", 0.5, 0.3333, 0.111], ["N", 0.6667, 0.6667, 0.111], ["N", 0.8333, 1.0, 0.111], ["N", 0.6667, 0.1667, 0.111], ["N", 0.8333, 0.5, 0.111], ["N", 0.0, 0.8333, 0.111], ["N", 1.0, 0.3333, 0.111], ["Ga", 0.1667, 0.6667, 0.1482], ["Ga", 0.3333, 1.0, 0.1482], ["Ga", 0.1667, 0.1667, 0.1482], ["Ga", 0.3333, 0.5, 0.1482], ["Ga", 0.5, 0.8333, 0.1482], ["Ga", 0.5, 0.3333, 0.1482], ["Ga", 0.6667, 0.6667, 0.1482], ["Ga", 0.8333, 1.0, 0.1482], ["Ga", 0.6667, 0.1667, 0.1482], ["Ga", 0.8333, 0.5, 0.1482], ["Ga", 0.0, 0.8333, 0.1482], ["Ga", 1.0, 0.3333, 0.1482], ["N", 0.0, 0.5, 0.1604], ["N", 0.1667, 0.8333, 0.1604], ["N", 0.0, 0.0, 0.1604], ["N", 0.1667, 0.3333, 0.1604], ["N", 0.3333, 0.6667, 0.1604], ["N", 0.3333, 0.1667, 0.1604], ["N", 0.5, 0.5, 0.1604], ["N", 0.6667, 0.8333, 0.1604], ["N", 0.5, 0.0, 0.1604], ["N", 0.6667, 0.3333, 0.1604], ["N", 0.8333, 0.6667, 0.1604], ["N", 0.8333, 0.1667, 0.1604], ["Ga", 0.0, 0.5, 0.1976], ["Ga", 0.1667, 0.8333, 0.1976], ["Ga", 0.0, 0.0, 0.1976], ["Ga", 0.1667, 0.3333, 0.1976], ["Ga", 0.3333, 0.6667, 0.1976], ["Ga", 0.3333, 0.1667, 0.1976], ["Ga", 0.5, 0.5, 0.1976], ["Ga", 0.6667, 0.8333, 0.1976], ["Ga", 0.5, 0.0, 0.1976], ["Ga", 0.6667, 0.3333, 0.1976], ["Ga", 0.8333, 0.6667, 0.1976], ["Ga", 0.8333, 0.1667, 0.1976], ["N", 0.1667, 0.6667, 0.2098], ["N", 0.3333, 1.0, 0.2098], ["N", 0.1667, 0.1667, 0.2098], ["N", 0.3333, 0.5, 0.2098], ["N", 0.5, 0.8333, 0.2098], ["N", 0.5, 0.3333, 0.2098], ["N", 0.6667, 0.6667, 0.2098], ["N", 0.8333, 1.0, 0.2098], ["N", 0.6667, 0.1667, 0.2098], ["N", 0.8333, 0.5, 0.2098], ["N", 0.0, 0.8333, 0.2098], ["N", 1.0, 0.3333, 0.2098], ["H", 0.3333, 1.0, 0.2292], ["H", 0.1667, 0.1667, 0.2292], ["H", 0.3333, 0.5, 0.2292], ["H", 0.5, 0.8333, 0.2292], ["H", 0.6667, 0.6667, 0.2292], ["H", 0.6667, 0.1667, 0.2292], ["H", 0.8333, 0.5, 0.2292], ["H", 0.0, 0.8333, 0.2292], ["H", 1.0, 0.3333, 0.2292], ["O", 0.1959, 0.1706, 0.8292], ["Sr", 0.7546, 0.201, 0.5911], ["O", 0.2885, 0.8192, 0.9169], ["O", 0.4455, 0.6959, 0.7988], ["O", 0.9012, 0.8843, 0.857], ["O", 0.1198, 0.7111, 0.8082], ["Sr", 0.4463, 0.7461, 0.644], ["O", 0.7595, 0.9169, 0.9004], ["O", 0.5651, 0.0261, 0.9004], ["O", 0.8724, 0.6907, 0.9641], ["Al", 0.9268, 0.9472, 0.8894], ["O", 0.9138, 0.4821, 0.891], ["Sr", 0.7176, 0.1828, 0.8203], ["O", 0.5616, 0.6469, 0.665], ["O", 0.2055, 0.9693, 0.6275], ["Sr", 0.7532, 0.0877, 0.6521], ["Sr", 0.275, 0.8059, 0.7088], ["Sr", 0.1433, 0.4619, 0.5943], ["Al", 0.3832, 0.97, 0.8976], ["Sr", 0.4593, 0.4399, 0.6875], ["Sr", 0.1522, 0.9282, 0.9428], ["Sr", 0.0815, 0.42, 0.6619], ["O", 0.5159, 0.5401, 0.8569], ["O", 0.8604, 0.8308, 0.5598], ["Sr", 0.7642, 0.6362, 0.8822], ["O", 0.5462, 0.5334, 0.5709], ["O", 0.9839, 0.4728, 0.5685], ["O", 0.092, 0.6292, 0.6828], ["O", 0.1385, 0.9964, 0.7794], ["Sr", 0.1083, 0.7156, 0.8875], ["Sr", 0.2998, 0.4363, 0.8219], ["O", 0.6418, 0.4639, 0.9112], ["O", 0.5586, 0.9861, 0.5691], ["O", 0.0411, 0.5102, 0.9631], ["Sr", 0.5976, 0.8003, 0.7026], ["Sr", 0.8342, 0.136, 0.7196], ["Sr", 0.4469, 0.3501, 0.9411], ["Sr", 0.5449, 0.077, 0.9479], ["Sr", 0.0869, 0.087, 0.6916], ["O", 0.7744, 0.2905, 0.7422], ["O", 0.3394, 0.1171, 0.9657], ["O", 0.223, 0.6476, 0.624], ["Sr", 0.4987, 0.3199, 0.5949], ["O", 0.3927, 0.8409, 0.976], ["Sr", 0.9108, 0.4992, 0.7148], ["O", 0.4946, 0.031, 0.8048], ["O", 0.8581, 0.2929, 0.685], ["Sr", 0.9616, 0.1238, 0.8414], ["Sr", 0.2632, 0.1457, 0.7458], ["Sr", 0.3293, 0.8609, 0.5917], ["Sr", 0.7561, 0.3878, 0.651], ["Sr", 0.6597, 0.283, 0.8867], ["Sr", 0.0898, 0.7336, 0.6436], ["Sr", 0.3976, 0.1781, 0.8033], ["Sr", 0.0132, 0.1982, 0.941], ["O", 0.3863, 0.1183, 0.9112], ["Sr", 0.7773, 0.779, 0.6471], ["O", 0.5632, 0.3, 0.6797], ["Al", 0.6744, 0.9894, 0.8809], ["O", 0.7866, 0.1187, 0.9625], ["O", 0.7697, 0.4055, 0.7934], ["Sr", 0.2021, 0.5781, 0.7819], ["Sr", 0.8431, 0.4973, 0.9395], ["O", 0.0545, 0.1647, 0.7339], ["Sr", 0.2777, 0.1551, 0.873], ["Sr", 0.5759, 0.9238, 0.7759], ["Sr", 0.0529, 0.3698, 0.8842], ["Sr", 0.5516, 0.157, 0.7158], ["Sr", 0.3632, 0.829, 0.8329], ["O", 0.6841, 0.3506, 0.5704], ["O", 0.5187, 0.2831, 0.7576], ["O", 0.5043, 0.2594, 0.8501], ["Sr", 0.4103, 0.0845, 0.6564], ["O", 0.2732, 0.0272, 0.7075], ["O", 0.4497, 0.5748, 0.724], ["O", 0.213, 0.3442, 0.9646], ["O", 0.125, 0.819, 0.5695], ["Sr", 0.9984, 0.7342, 0.7676], ["O", 0.0417, 0.3468, 0.8165], ["Al", 0.7074, 0.3758, 0.7606], ["O", 0.2889, 0.9344, 0.868], ["O", 0.8353, 0.9659, 0.6816], ["Sr", 0.0986, 0.0015, 0.5906], ["O", 0.1271, 0.6235, 0.7425], ["O", 0.6466, 0.3212, 0.9623], ["O", 0.7722, 0.547, 0.7482], ["O", 0.9892, 0.1786, 0.5578], ["O", 0.8275, 0.7083, 0.8007], ["O", 0.265, 0.3829, 0.7724], ["O", 0.9915, 0.9974, 0.9628], ["O", 0.5961, 0.1986, 0.6246], ["Sr", 0.9923, 0.5129, 0.8344], ["Sr", 0.4115, 0.6409, 0.8838], ["Sr", 0.0374, 0.1638, 0.7819], ["O", 0.8512, 0.6204, 0.6284], ["Sr", 0.8745, 0.5983, 0.5837], ["O", 0.7555, 0.5122, 0.8416], ["O", 0.9329, 0.2964, 0.6257], ["O", 0.7866, 0.1556, 0.8658], ["O", 0.0471, 0.1283, 0.8902], ["O", 0.2432, 0.4607, 0.9106], ["Sr", 0.671, 0.7809, 0.826], ["Al", 0.7409, 0.5325, 0.8078], ["Al", 0.567, 0.4315, 0.8427], ["O", 0.4758, 0.9176, 0.6744], ["Sr", 0.7619, 0.802, 0.9452], ["O", 0.3067, 0.164, 0.5703], ["O", 0.5519, 0.4552, 0.8092], ["O", 0.5859, 0.9618, 0.7312], ["O", 0.3446, 0.6698, 0.5707], ["Sr", 0.2744, 0.583, 0.9479], ["O", 0.669, 0.8791, 0.6214], ["O", 0.795, 0.0206, 0.8039], ["Sr", 0.6073, 0.7788, 0.5803], ["O", 0.5242, 0.5899, 0.9639], ["Sr", 0.5208, 0.5263, 0.7636], ["Sr", 0.0601, 0.8905, 0.8216], ["Sr", 0.2023, 0.4279, 0.7275], ["O", 0.9623, 0.8315, 0.9073], ["O", 0.5673, 0.8607, 0.8587], ["O", 0.2097, 0.5885, 0.8581], ["O", 0.2092, 0.3316, 0.6848]]}, "structure_after_r2scan": {"lattice_angstrom": [[9.567, 5.524, 0.0], [-9.567, 5.524, 0.0], [0.0, 0.0, 52.57]], "sites_fractional": [["Ga", 0.9984, 0.5024, 0.5343], ["Ga", 0.1631, 0.8315, 0.5349], ["Ga", 0.9829, 0.9903, 0.5338], ["Ga", 0.1442, 0.3107, 0.5329], ["Ga", 0.3271, 0.6596, 0.5362], ["Ga", 0.3301, 0.1624, 0.5355], ["Ga", 0.4973, 0.4959, 0.5373], ["Ga", 0.6635, 0.8325, 0.5235], ["Ga", 0.5122, 0.0019, 0.536], ["Ga", 0.6706, 0.3409, 0.5356], ["Ga", 0.836, 0.6945, 0.5315], ["Ga", 0.8525, 0.173, 0.5323], ["N", 0.167, 0.6672, 0.5221], ["N", 0.3398, 0.9985, 0.5236], ["N", 0.1607, 0.155, 0.5215], ["N", 0.3239, 0.4874, 0.5243], ["N", 0.4936, 0.8281, 0.5211], ["N", 0.4984, 0.3313, 0.5229], ["N", 0.6577, 0.6619, 0.5199], ["N", 0.8291, 0.9998, 0.519], ["N", 0.6783, 0.1733, 0.5233], ["N", 0.8338, 0.5156, 0.5231], ["N", 0.0085, 0.8418, 0.5191], ["N", 0.0012, 0.3428, 0.519], ["Ga", 0.1665, 0.6668, 0.4852], ["Ga", 0.3338, 0.9998, 0.4858], ["Ga", 0.1668, 0.165, 0.4846], ["Ga", 0.3321, 0.4981, 0.486], ["Ga", 0.495, 0.8327, 0.4837], ["Ga", 0.4995, 0.3329, 0.4856], ["Ga", 0.6651, 0.6623, 0.483], ["Ga", 0.836, 0.0027, 0.4823], ["Ga", 0.6682, 0.168, 0.4854], ["Ga", 0.8336, 0.5017, 0.4854], ["Ga", 0.0023, 0.8347, 0.4833], ["Ga", 0.0009, 0.3356, 0.4832], ["N", 0.0, 0.5, 0.4721], ["N", 0.1667, 0.8333, 0.4721], ["N", 0.0, 0.0, 0.4721], ["N", 0.1667, 0.3333, 0.4721], ["N", 0.3333, 0.6667, 0.4721], ["N", 0.3333, 0.1667, 0.4721], ["N", 0.5, 0.5, 0.4721], ["N", 0.6667, 0.8333, 0.4721], ["N", 0.5, 0.0, 0.4721], ["N", 0.6667, 0.3333, 0.4721], ["N", 0.8333, 0.6667, 0.4721], ["N", 0.8333, 0.1667, 0.4721], ["Ga", 0.0, 0.5, 0.4349], ["Ga", 0.1667, 0.8333, 0.4349], ["Ga", 0.0, 0.0, 0.4349], ["Ga", 0.1667, 0.3333, 0.4349], ["Ga", 0.3333, 0.6667, 0.4349], ["Ga", 0.3333, 0.1667, 0.4349], ["Ga", 0.5, 0.5, 0.4349], ["Ga", 0.6667, 0.8333, 0.4349], ["Ga", 0.5, 0.0, 0.4349], ["Ga", 0.6667, 0.3333, 0.4349], ["Ga", 0.8333, 0.6667, 0.4349], ["Ga", 0.8333, 0.1667, 0.4349], ["N", 0.1667, 0.6667, 0.4227], ["N", 0.3333, 1.0, 0.4227], ["N", 0.1667, 0.1667, 0.4227], ["N", 0.3333, 0.5, 0.4227], ["N", 0.5, 0.8333, 0.4227], ["N", 0.5, 0.3333, 0.4227], ["N", 0.6667, 0.6667, 0.4227], ["N", 0.8333, 1.0, 0.4227], ["N", 0.6667, 0.1667, 0.4227], ["N", 0.8333, 0.5, 0.4227], ["N", 0.0, 0.8333, 0.4227], ["N", 1.0, 0.3333, 0.4227], ["Ga", 0.1667, 0.6667, 0.3855], ["Ga", 0.3333, 1.0, 0.3855], ["Ga", 0.1667, 0.1667, 0.3855], ["Ga", 0.3333, 0.5, 0.3855], ["Ga", 0.5, 0.8333, 0.3855], ["Ga", 0.5, 0.3333, 0.3855], ["Ga", 0.6667, 0.6667, 0.3855], ["Ga", 0.8333, 1.0, 0.3855], ["Ga", 0.6667, 0.1667, 0.3855], ["Ga", 0.8333, 0.5, 0.3855], ["Ga", 0.0, 0.8333, 0.3855], ["Ga", 1.0, 0.3333, 0.3855], ["N", 0.0, 0.5, 0.3733], ["N", 0.1667, 0.8333, 0.3733], ["N", 0.0, 0.0, 0.3733], ["N", 0.1667, 0.3333, 0.3733], ["N", 0.3333, 0.6667, 0.3733], ["N", 0.3333, 0.1667, 0.3733], ["N", 0.5, 0.5, 0.3733], ["N", 0.6667, 0.8333, 0.3733], ["N", 0.5, 0.0, 0.3733], ["N", 0.6667, 0.3333, 0.3733], ["N", 0.8333, 0.6667, 0.3733], ["N", 0.8333, 0.1667, 0.3733], ["Ga", 0.0, 0.5, 0.3361], ["Ga", 0.1667, 0.8333, 0.3361], ["Ga", 0.0, 0.0, 0.3361], ["Ga", 0.1667, 0.3333, 0.3361], ["Ga", 0.3333, 0.6667, 0.3361], ["Ga", 0.3333, 0.1667, 0.3361], ["Ga", 0.5, 0.5, 0.3361], ["Ga", 0.6667, 0.8333, 0.3361], ["Ga", 0.5, 0.0, 0.3361], ["Ga", 0.6667, 0.3333, 0.3361], ["Ga", 0.8333, 0.6667, 0.3361], ["Ga", 0.8333, 0.1667, 0.3361], ["N", 0.1667, 0.6667, 0.3239], ["N", 0.3333, 1.0, 0.3239], ["N", 0.1667, 0.1667, 0.3239], ["N", 0.3333, 0.5, 0.3239], ["N", 0.5, 0.8333, 0.3239], ["N", 0.5, 0.3333, 0.3239], ["N", 0.6667, 0.6667, 0.3239], ["N", 0.8333, 1.0, 0.3239], ["N", 0.6667, 0.1667, 0.3239], ["N", 0.8333, 0.5, 0.3239], ["N", 0.0, 0.8333, 0.3239], ["N", 1.0, 0.3333, 0.3239], ["H", 0.3333, 1.0, 0.3045], ["H", 0.1667, 0.1667, 0.3045], ["H", 0.3333, 0.5, 0.3045], ["H", 0.5, 0.8333, 0.3045], ["H", 0.6667, 0.6667, 0.3045], ["H", 0.6667, 0.1667, 0.3045], ["H", 0.8333, 0.5, 0.3045], ["H", 0.0, 0.8333, 0.3045], ["H", 1.0, 0.3333, 0.3045], ["Ga", 0.0034, 0.4968, 0.9977], ["Ga", 0.1694, 0.8333, 0.0075], ["Ga", 0.9996, 0.0021, 0.9983], ["Ga", 0.1667, 0.3307, 0.9973], ["Ga", 0.3432, 0.6905, 0.0029], ["Ga", 0.3317, 0.1628, 0.9976], ["Ga", 0.5002, 0.513, 0.997], ["Ga", 0.6756, 0.8345, 0.0077], ["Ga", 0.4876, 0.9797, 0.0031], ["Ga", 0.6586, 0.3295, 0.9969], ["Ga", 0.8428, 0.665, 0.998], ["Ga", 0.8211, 0.1612, 0.9969], ["N", 0.1652, 0.6647, 0.0137], ["N", 0.3339, 0.001, 0.0143], ["N", 0.1677, 0.1657, 0.0114], ["N", 0.3315, 0.5097, 0.0106], ["N", 0.5131, 0.8339, 0.0169], ["N", 0.4957, 0.3393, 0.01], ["N", 0.6751, 0.6662, 0.0118], ["N", 0.8373, 0.0052, 0.0127], ["N", 0.6543, 0.1596, 0.011], ["N", 0.8328, 0.4937, 0.0107], ["N", 0.0019, 0.8355, 0.0123], ["N", 0.9953, 0.3261, 0.0105], ["Ga", 0.1651, 0.6638, 0.0506], ["Ga", 0.3347, 0.0028, 0.0508], ["Ga", 0.1674, 0.1671, 0.0483], ["Ga", 0.3327, 0.4999, 0.0482], ["Ga", 0.5007, 0.8335, 0.0525], ["Ga", 0.4995, 0.3341, 0.0476], ["Ga", 0.6672, 0.6635, 0.0495], ["Ga", 0.8363, 0.0039, 0.0498], ["Ga", 0.6663, 0.1672, 0.0484], ["Ga", 0.8331, 0.4981, 0.048], ["Ga", 0.9979, 0.8338, 0.0497], ["Ga", 0.9997, 0.3321, 0.0478], ["N", 0.0, 0.5, 0.0616], ["N", 0.1667, 0.8333, 0.0616], ["N", 0.0, 0.0, 0.0616], ["N", 0.1667, 0.3333, 0.0616], ["N", 0.3333, 0.6667, 0.0616], ["N", 0.3333, 0.1667, 0.0616], ["N", 0.5, 0.5, 0.0616], ["N", 0.6667, 0.8333, 0.0616], ["N", 0.5, 0.0, 0.0616], ["N", 0.6667, 0.3333, 0.0616], ["N", 0.8333, 0.6667, 0.0616], ["N", 0.8333, 0.1667, 0.0616], ["Ga", 0.0, 0.5, 0.0988], ["Ga", 0.1667, 0.8333, 0.0988], ["Ga", 0.0, 0.0, 0.0988], ["Ga", 0.1667, 0.3333, 0.0988], ["Ga", 0.3333, 0.6667, 0.0988], ["Ga", 0.3333, 0.1667, 0.0988], ["Ga", 0.5, 0.5, 0.0988], ["Ga", 0.6667, 0.8333, 0.0988], ["Ga", 0.5, 0.0, 0.0988], ["Ga", 0.6667, 0.3333, 0.0988], ["Ga", 0.8333, 0.6667, 0.0988], ["Ga", 0.8333, 0.1667, 0.0988], ["N", 0.1667, 0.6667, 0.111], ["N", 0.3333, 1.0, 0.111], ["N", 0.1667, 0.1667, 0.111], ["N", 0.3333, 0.5, 0.111], ["N", 0.5, 0.8333, 0.111], ["N", 0.5, 0.3333, 0.111], ["N", 0.6667, 0.6667, 0.111], ["N", 0.8333, 1.0, 0.111], ["N", 0.6667, 0.1667, 0.111], ["N", 0.8333, 0.5, 0.111], ["N", 0.0, 0.8333, 0.111], ["N", 1.0, 0.3333, 0.111], ["Ga", 0.1667, 0.6667, 0.1482], ["Ga", 0.3333, 1.0, 0.1482], ["Ga", 0.1667, 0.1667, 0.1482], ["Ga", 0.3333, 0.5, 0.1482], ["Ga", 0.5, 0.8333, 0.1482], ["Ga", 0.5, 0.3333, 0.1482], ["Ga", 0.6667, 0.6667, 0.1482], ["Ga", 0.8333, 1.0, 0.1482], ["Ga", 0.6667, 0.1667, 0.1482], ["Ga", 0.8333, 0.5, 0.1482], ["Ga", 0.0, 0.8333, 0.1482], ["Ga", 1.0, 0.3333, 0.1482], ["N", 0.0, 0.5, 0.1604], ["N", 0.1667, 0.8333, 0.1604], ["N", 0.0, 0.0, 0.1604], ["N", 0.1667, 0.3333, 0.1604], ["N", 0.3333, 0.6667, 0.1604], ["N", 0.3333, 0.1667, 0.1604], ["N", 0.5, 0.5, 0.1604], ["N", 0.6667, 0.8333, 0.1604], ["N", 0.5, 0.0, 0.1604], ["N", 0.6667, 0.3333, 0.1604], ["N", 0.8333, 0.6667, 0.1604], ["N", 0.8333, 0.1667, 0.1604], ["Ga", 0.0, 0.5, 0.1976], ["Ga", 0.1667, 0.8333, 0.1976], ["Ga", 0.0, 0.0, 0.1976], ["Ga", 0.1667, 0.3333, 0.1976], ["Ga", 0.3333, 0.6667, 0.1976], ["Ga", 0.3333, 0.1667, 0.1976], ["Ga", 0.5, 0.5, 0.1976], ["Ga", 0.6667, 0.8333, 0.1976], ["Ga", 0.5, 0.0, 0.1976], ["Ga", 0.6667, 0.3333, 0.1976], ["Ga", 0.8333, 0.6667, 0.1976], ["Ga", 0.8333, 0.1667, 0.1976], ["N", 0.1667, 0.6667, 0.2098], ["N", 0.3333, 1.0, 0.2098], ["N", 0.1667, 0.1667, 0.2098], ["N", 0.3333, 0.5, 0.2098], ["N", 0.5, 0.8333, 0.2098], ["N", 0.5, 0.3333, 0.2098], ["N", 0.6667, 0.6667, 0.2098], ["N", 0.8333, 1.0, 0.2098], ["N", 0.6667, 0.1667, 0.2098], ["N", 0.8333, 0.5, 0.2098], ["N", 0.0, 0.8333, 0.2098], ["N", 1.0, 0.3333, 0.2098], ["H", 0.3333, 1.0, 0.2292], ["H", 0.1667, 0.1667, 0.2292], ["H", 0.3333, 0.5, 0.2292], ["H", 0.5, 0.8333, 0.2292], ["H", 0.6667, 0.6667, 0.2292], ["H", 0.6667, 0.1667, 0.2292], ["H", 0.8333, 0.5, 0.2292], ["H", 0.0, 0.8333, 0.2292], ["H", 1.0, 0.3333, 0.2292], ["O", 0.1951, 0.1731, 0.8265], ["Sr", 0.7519, 0.2019, 0.5908], ["O", 0.3038, 0.8844, 0.9212], ["O", 0.4594, 0.7053, 0.7969], ["O", 0.9066, 0.8925, 0.8572], ["O", 0.1314, 0.722, 0.8073], ["Sr", 0.44, 0.7438, 0.6439], ["O", 0.7738, 0.9446, 0.9012], ["O", 0.5686, 0.0377, 0.8988], ["O", 0.8777, 0.6824, 0.9642], ["Al", 0.9339, 0.9616, 0.8891], ["O", 0.9282, 0.4983, 0.8888], ["Sr", 0.7171, 0.1951, 0.8192], ["O", 0.5586, 0.6486, 0.6649], ["O", 0.2116, 0.9689, 0.6255], ["Sr", 0.7476, 0.0885, 0.6514], ["Sr", 0.2735, 0.8099, 0.7079], ["Sr", 0.1389, 0.4607, 0.5942], ["Al", 0.3922, 0.0035, 0.8967], ["Sr", 0.4571, 0.443, 0.6878], ["Sr", 0.1243, 0.9053, 0.9454], ["Sr", 0.0773, 0.4236, 0.6611], ["O", 0.4576, 0.4651, 0.8579], ["O", 0.859, 0.8274, 0.5598], ["Sr", 0.8242, 0.651, 0.8812], ["O", 0.5384, 0.53, 0.5711], ["O", 0.9786, 0.4693, 0.5682], ["O", 0.0885, 0.6322, 0.6822], ["O", 0.1433, 0.0026, 0.778], ["Sr", 0.1676, 0.7, 0.8922], ["Sr", 0.2963, 0.4401, 0.821], ["O", 0.6701, 0.5309, 0.9145], ["O", 0.5553, 0.9863, 0.569], ["O", 0.0448, 0.5212, 0.9642], ["Sr", 0.5951, 0.8046, 0.702], ["Sr", 0.8321, 0.1426, 0.7188], ["Sr", 0.4588, 0.3475, 0.9399], ["Sr", 0.5263, 0.0607, 0.9472], ["Sr", 0.0833, 0.0913, 0.6904], ["O", 0.7713, 0.2964, 0.7415], ["O", 0.3315, 0.1152, 0.9646], ["O", 0.2153, 0.6443, 0.6241], ["Sr", 0.4946, 0.3163, 0.5949], ["O", 0.3877, 0.8369, 0.9764], ["Sr", 0.9089, 0.5047, 0.7144], ["O", 0.4975, 0.0324, 0.803], ["O", 0.8561, 0.2968, 0.6842], ["Sr", 0.9609, 0.1284, 0.8403], ["Sr", 0.2596, 0.1515, 0.7439], ["Sr", 0.3271, 0.8641, 0.5922], ["Sr", 0.7545, 0.3903, 0.6507], ["Sr", 0.6671, 0.2887, 0.8838], ["Sr", 0.087, 0.7368, 0.6432], ["Sr", 0.3986, 0.1772, 0.8], ["Sr", 0.977, 0.1594, 0.9404], ["O", 0.4301, 0.1754, 0.9049], ["Sr", 0.7726, 0.7804, 0.6465], ["O", 0.5619, 0.3039, 0.6792], ["Al", 0.6784, 0.9973, 0.8805], ["O", 0.7761, 0.1231, 0.9635], ["O", 0.7677, 0.4123, 0.7925], ["Sr", 0.2169, 0.5978, 0.7803], ["Sr", 0.8462, 0.4883, 0.94], ["O", 0.0521, 0.169, 0.7328], ["Sr", 0.2886, 0.1749, 0.869], ["Sr", 0.5845, 0.9326, 0.7746], ["Sr", 0.0613, 0.3727, 0.8826], ["Sr", 0.5489, 0.163, 0.7157], ["Sr", 0.3734, 0.8374, 0.8328], ["O", 0.6808, 0.3514, 0.5701], ["O", 0.5168, 0.2899, 0.7565], ["O", 0.5214, 0.2479, 0.8449], ["Sr", 0.4081, 0.0864, 0.6563], ["O", 0.2706, 0.0319, 0.7057], ["O", 0.4437, 0.5813, 0.7233], ["O", 0.1843, 0.3276, 0.963], ["O", 0.1231, 0.8162, 0.5692], ["Sr", 0.0023, 0.7416, 0.7671], ["O", 0.0371, 0.3488, 0.8171], ["Al", 0.7058, 0.3839, 0.7599], ["O", 0.2921, 0.9371, 0.8684], ["O", 0.8324, 0.9673, 0.6802], ["Sr", 0.0954, 0.9974, 0.5898], ["O", 0.1273, 0.6303, 0.7414], ["O", 0.6429, 0.3184, 0.9622], ["O", 0.773, 0.5555, 0.7477], ["O", 0.9914, 0.1807, 0.5579], ["O", 0.8388, 0.7173, 0.8013], ["O", 0.2611, 0.3927, 0.771], ["O", 0.969, 0.9803, 0.9644], ["O", 0.595, 0.1998, 0.6243], ["Sr", 0.0034, 0.5262, 0.8336], ["Sr", 0.4384, 0.6331, 0.8815], ["Sr", 0.0407, 0.1728, 0.7815], ["O", 0.8492, 0.6229, 0.6281], ["Sr", 0.8705, 0.5973, 0.5836], ["O", 0.7506, 0.5166, 0.8414], ["O", 0.929, 0.2979, 0.6251], ["O", 0.7883, 0.1631, 0.8648], ["O", 0.058, 0.1443, 0.8884], ["O", 0.2392, 0.5321, 0.9084], ["Sr", 0.6858, 0.7959, 0.8235], ["Al", 0.7425, 0.5405, 0.8073], ["Al", 0.5614, 0.4191, 0.8409], ["O", 0.4733, 0.919, 0.6735], ["Sr", 0.7412, 0.7497, 0.9401], ["O", 0.3056, 0.1587, 0.5699], ["O", 0.5546, 0.4668, 0.8084], ["O", 0.5853, 0.9689, 0.7298], ["O", 0.3414, 0.6699, 0.5707], ["Sr", 0.2745, 0.5692, 0.9509], ["O", 0.6606, 0.8776, 0.6212], ["O", 0.7988, 0.0264, 0.803], ["Sr", 0.6005, 0.7767, 0.5804], ["O", 0.5116, 0.5707, 0.9638], ["Sr", 0.5158, 0.5342, 0.7633], ["Sr", 0.0694, 0.8994, 0.8212], ["Sr", 0.1972, 0.4331, 0.7264], ["O", 0.9661, 0.8514, 0.9089], ["O", 0.5777, 0.8583, 0.8591], ["O", 0.2304, 0.5914, 0.8547], ["O", 0.2071, 0.3361, 0.6838]]}, "definitions": "The barrier for holes is the channel's valence edge less the insulator's, and that for electrons is the insulator's conduction edge less the channel's. By our own rule, the glass's valence edge passes over one filled level for every 20 anions, which in oxides usually puts it 0.2 to 0.7 eV under the highest, and with nitrogen can put it further. Its conduction edge passes over up to as many empty levels that are spread over fewer than ten atoms.", "run_times": ["r²SCAN and HSE06 on the channel's crystal (4 atoms): 11 s on 16 vCPUs (Intel Xeon).", "melt, quench and vibrations of the glass with PET-MAD, 6 runs (113 atoms): 2,340 to 8,472 s each on 4 vCPUs (AMD EPYC).", "r²SCAN relaxation of the glass in the DFT code, 6 runs (113 atoms): 171 to 384 s each on 16 vCPUs (AMD EPYC, Intel Xeon).", "levels of the glass in the DFT code, once with HSE06 and twice with dielectric-dependent PBE0, 6 runs (113 atoms): 332 to 645 s each on 16 vCPUs (AMD EPYC, Intel Xeon).", "melt and quench of the insulator on the channel with PET-MAD, 10 runs (290 atoms): 685 to 2,175 s each on 16 vCPUs (AMD EPYC, Intel Xeon).", "r²SCAN relaxation of the stack in the DFT code, 10 runs (380 atoms): 711 to 2,630 s each on 16 vCPUs (Intel Xeon)."]}